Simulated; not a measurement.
{"formula": "LaScGeO5", "space_group": "C2/c", "property": "Seebeck coefficient against doping and temperature", "of": {"carriers": "holes"}, "method": {"name": "Boltzmann equation at a constant relaxation time, on HSE06's bands with spin–orbit coupling, as our own script fitted them to its levels and r²SCAN's", "program": "The DFT code and BoltzTraP2 26.3.1", "known_error": "In our only tests with gaps over 1 eV in r²SCAN, on three oxides and TiCoSb, whose gaps reach 2.2 eV, it fell short of all 14 measured coefficients, typically by a third."}, "notes": ["BoltzTraP2 interpolated the bands from 173 k-points that symmetry leaves distinct, and misses further points near the edges by about 4 meV.", "Each mass is that of one parabolic band with as many holes and the same conductivity or Seebeck coefficient.", "The values without an axis are for grains of all orientations side by side. In so low a symmetry the axes are the conductivity's principal ones, which are found anew at each doping and temperature.", "While one sign of carrier conducts, the coefficient depends on how the relaxation time changes with energy, and not on its length. The second set of values has scattering in proportion to the density of states, which in doped crystals missed measurements by more, nearly always falling short, and sometimes had the wrong sign.", "Doping only moves the Fermi level in the static crystal's bands, which is crude at 10²¹ per cm³. Phonon drag and polarons are left out, and whether the crystal can be so doped or so heated isn't calculated.", "The remaining notes are on the crystal's structure and ground state.", "The gap in r²SCAN is typically 20 to 30% too narrow, by our tests."], "caution": "Some of these results are doubtful; see the notes after them.", "structure": {"cell": {"a": 6.872, "b": 9.302, "c": 7.276, "beta": 111.63}, "sites": [["La", "4e", 0, 0.3281, 0.25], ["Sc", "4a", 0, 0, 0], ["Ge", "4e", 0, 0.6785, 0.25], ["O", "4e", 0, 0.087, 0.25], ["O", "8f", 0.1109, 0.2124, 0.6165], ["O", "8f", 0.1757, 0.4372, 0.9249]], "relaxed_in": "r²SCAN", "starting_structure": "a calculated one from the Alexandria database"}, "values": {"net_doping_per_cm3": [1e+18, 1e+19, 1e+20, 1e+21], "seebeck_coefficient_microvolt_per_K": {"300 K": [651, 455, 273, 154], "600 K": [814, 616, 419, 235], "900 K": [863, 664, 466, 271]}, "seebeck_coefficient_with_scattering_by_density_of_states_microvolt_per_K": {"300 K": [529, 332, 144, 2], "600 K": [680, 482, 286, 108], "900 K": [761, 563, 366, 178]}, "seebeck_coefficient_by_axis_microvolt_per_K": {"best conducting": {"300 K": [642, 445, 262, 140], "600 K": [801, 602, 406, 223], "900 K": [854, 655, 457, 263]}, "second": {"300 K": [653, 456, 275, 146], "600 K": [871, 672, 475, 280], "900 K": [890, 692, 493, 294]}, "third": {"300 K": [725, 529, 354, 230], "600 K": [807, 609, 412, 228], "900 K": [863, 665, 467, 273]}}, "conductivity_over_relaxation_time_1e18_per_ohm_m_s": {"300 K": [0.013, 0.13, 1.1, 7.6], "600 K": [0.0062, 0.061, 0.61, 5.4], "900 K": [0.0044, 0.044, 0.44, 4.1]}, "conductivity_over_relaxation_time_by_axis_1e18_per_ohm_m_s": {"best conducting": {"300 K": [0.029, 0.29, 2.6, 16], "600 K": [0.013, 0.13, 1.2, 11], "900 K": [0.0086, 0.086, 0.85, 8.0]}, "second": {"300 K": [0.0054, 0.054, 0.49, 3.4], "600 K": [0.0032, 0.032, 0.32, 3.2], "900 K": [0.0028, 0.028, 0.28, 2.8]}, "third": {"300 K": [0.0036, 0.036, 0.34, 3.3], "600 K": [0.0026, 0.025, 0.25, 2.2], "900 K": [0.0018, 0.018, 0.18, 1.7]}}, "fermi_level_below_the_valence_band_top_eV": {"300 K": [-0.12, -0.06, 0.0, 0.07], "600 K": [-0.35, -0.23, -0.11, 0.02], "900 K": [-0.6, -0.42, -0.24, -0.06]}, "conductivity_mass_in_electron_masses": {"300 K": [2.2, 2.3, 2.5, 3.7], "600 K": [4.6, 4.6, 4.7, 5.2], "900 K": [6.4, 6.4, 6.4, 6.8]}, "seebeck_mass_in_electron_masses": {"300 K": [3.4, 3.4, 3.8, 6.3], "600 K": [6.0, 6.0, 6.0, 6.5], "900 K": [5.8, 5.8, 5.8, 5.8]}, "highest_power_factor_over_relaxation_time_1e10_W_per_m_K2_s": {"300 K": 18, "600 K": 30, "900 K": 30}, "doping_at_that_power_factor_per_cm3": {"300 K": 1e+21, "600 K": 1e+21, "900 K": 1e+21}, "seebeck_coefficient_at_that_power_factor_microvolt_per_K": {"300 K": 154, "600 K": 235, "900 K": 271}, "gap_of_these_bands_eV": 5.67}, "ground_state": {"method": "r²SCAN", "program": "dft", "energy_above_hull_meV_per_atom": 9, "magnetic_order": "none"}, "notes_on_the_results": {"notes": ["The bands are r²SCAN's, corrected by a fit to HSE06's own levels at 52 k-points. Near the edges the fit misses a point that is left out of it by about 8 meV, on average.", "The bands have a gap of 5.67 eV, against a gap of 4.56 eV in r²SCAN with spin–orbit coupling. HSE06 places f bands only roughly, so these results would be unreliable if the narrow f bands of La lay near a band edge, which this calculation doesn't tell.", "Within 0.3 eV of their top, the valence bands have maxima at Γ (one valley), at a point near k = (0.19, 0.25, 0.03) (4 valleys, 0.10 eV lower), at Γ (one valley, 0.17 eV lower), at a point near k = (0, 0.67, 0) (one valley, 0.26 eV lower) and further off at other points. Here k is in the reciprocal axes of the conventional cell. Valleys with a barrier of under 15 meV between them count as one.", "The highest power factor is sought among the dopings of 10¹⁷ to 10²¹ per cm³ that give the coefficient the carriers' own sign, and leave the Fermi level within 0.5 eV of the gap. At 300, 600 and 900 K it is still rising at one of those limits."]}, "run_times": {"this_property": ["r²SCAN+SOC single point with band energies, 7 runs (16 atoms, 45 k-points): from 9 s (bands at 11 k-points) to 56 s (bands at 60 k-points) on 16 vCPUs, summing to 3.4 min.", "Gaussian-process model of a hybrid's correction to the bands, 4 runs: 1 to 3 s each on 4 vCPUs (AMD EPYC), summing to 8 s.", "HSE06+SOC single point with band energies, 4 runs (16 atoms, 3×3×3 k-mesh, light settings): from 1.9 min to 3.6 min (both of those: bands at 12 k-points) on 16 vCPUs (Intel Xeon), summing to 9.6 min.", "BoltzTraP2, band interpolation and Boltzmann transport (16 atoms, 12 bands, 173 irreducible k-points): 6 s on 4 vCPUs (AMD EPYC).", "BoltzTraP2, band interpolation and search for valleys (16 atoms, 12 bands, 173 irreducible k-points): 3 s on 4 vCPUs (AMD EPYC).", "Together these used 3.5 vCPU-hours."]}}